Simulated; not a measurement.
{"formula": "(NH4)2Cu3(PO3F)4", "space_group": "P2_1/c", "property": "band gap", "method": {"name": "HSE06, without phonons or spin–orbit coupling", "program": "dft", "known_error": "In our tests on nine magnetic oxides of copper, HSE06's gap was always wider than the measured one, by 1.4 eV on average."}, "notes": ["Excitations within a partly filled d shell can absorb light far below this gap.", "Coordinates of k are in the reciprocal axes of the conventional cell.", "The remaining notes are on the crystal's structure and ground state.", "r²SCAN+rVV10 can choose the wrong magnetic order, or give one to a crystal that really has none."], "values": {"band_gap_eV": 4.16, "gap_type": "direct", "valence_top_at": "zone-boundary point k = (0.5, 0, 0)", "conduction_bottom_at": "zone-boundary point k = (0.5, 0, 0)", "least_direct_gap_eV": 4.16, "sizes_of_the_largest_moments_within_atomic_spheres_μB": {"Cu": 0.8}}, "structure": {"cell": {"a": 7.679, "b": 9.453, "c": 9.111, "beta": 95.11}, "sites": [["N", "4e", 0.3723, 0.0404, 0.323], ["H", "4e", 0.2872, 0.1115, 0.3642], ["H", "4e", 0.3149, 0.004, 0.2226], ["H", "4e", 0.3807, 0.5434, 0.8948], ["H", "4e", 0.4905, 0.0853, 0.3068], ["Cu", "2a", 0, 0, 0], ["Cu", "4e", 0.1175, 0.645, 0.1818], ["P", "4e", 0.1084, 0.1916, 0.615], ["P", "4e", 0.3248, 0.6776, 0.4811], ["O", "4e", 0.0317, 0.161, 0.1465], ["O", "4e", 0.0535, 0.08, 0.7164], ["O", "4e", 0.0926, 0.1634, 0.4502], ["O", "4e", 0.2277, 0.5632, 0.5586], ["O", "4e", 0.275, 0.6728, 0.0231], ["O", "4e", 0.3285, 0.6579, 0.3165], ["F", "4e", 0.312, 0.2095, 0.6506], ["F", "4e", 0.4827, 0.1563, 0.9514]], "relaxed_in": "r²SCAN+rVV10", "starting_structure": "a measured one from the Crystallography Open Database"}, "ground_state": {"method": "r²SCAN+rVV10", "program": "dft", "energy_above_hull_meV_per_atom": 0, "band_gap_eV": 1.58, "magnetic_order": "antiferromagnetic"}, "notes_on_the_results": {"notes": ["The valence bands are as high at Γ, to within 0.01 eV."]}, "run_times": {"this_property": ["HSE06 single point with band energies (66 atoms, 12 k-points, bands at 11 k-points, spin-polarised): 2.0 min on 32 vCPUs (AMD EPYC)."]}}